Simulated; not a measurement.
{"formula": "Zr5MoRh4", "space_group": "P4/mmm", "property": "relaxed structure and formation energy", "method": {"name": "r²SCAN", "program": "dft", "known_error": "On alloys and other crystals with few anions or none in our tests, it missed measured formation enthalpies by 0.05 eV per atom and volumes by 1.5% on average. Its competing phases and elements may have used any of our builds. Put on one zero, their energies agreed within 0.13 meV per atom in nine of ten, but about one magnetic run in fifty ended in another state."}, "notes": ["A learned potential took the relaxation's first steps, and DFT finished it. No distortion of lower symmetry was looked for, except any that an order of spins or orbitals brings, so the crystal may be unstable against one.", "The hull is built from a list of measured and predicted phases of these elements, in the same method. Most of those were relaxed by a learned potential and then loosely by DFT, which in a few left the potential's cell as it was.", "In our tests the cohesive energies of 22 transition metals missed by 0.4 eV per atom on average, and a compound carries its elements' errors in proportion.", "The states at the Fermi level are averaged over about 0.1 eV.", "A label such as Zr1 counts that element's sites, in the structure's order.", "The formation energy is relative to ω-Zr (lower in r²SCAN than its usual form), bcc Mo and fcc Rh.", "Our list of phases has no other structure of this formula, so none was compared."], "values": {"formation_energy_eV_per_atom": -0.676, "energy_above_hull_meV_per_atom": 42, "cohesive_energy_eV_per_atom": 6.26, "band_gap_eV": 0.0, "states_at_fermi_level_per_eV_per_atom": 0.68, "unenhanced_sommerfeld_coefficient_mJ_per_K2_per_mol_of_atoms": 1.6, "density_g_per_cm3": 8.98, "volume_Å3_per_atom": 17.83, "magnetic_order": "none", "dimensions_of_bonding": 3, "is_polar": false, "nearest_neighbours_Å": {"Zr–Rh": 2.8, "Zr–Mo": 2.85}, "neighbours": {"Zr1": "8 Rh at 2.84 Å and 6 Zr (2 at 3.19 and 4 at 3.33 Å)", "Zr2": "8 Rh (4 at 2.80 and 4 at 2.85 Å) and 6 Zr (1 at 3.19, 1 at 3.24 and 4 at 3.33 Å)", "Zr3": "4 Mo at 2.85 Å, 4 Rh at 2.92 Å and 6 Zr (1 at 3.21, 1 at 3.24 and 4 at 3.33 Å)", "Mo": "8 Zr at 2.85 Å, 4 Mo at 3.33 Å and 2 Rh at 3.33 Å", "Rh1": "8 Zr (4 at 2.84 and 4 at 2.85 Å) and 6 Rh (1 at 3.11, 1 at 3.17 and 4 at 3.33 Å)", "Rh2": "8 Zr (4 at 2.80 and 4 at 2.92 Å), 5 Rh (1 at 3.11 and 4 at 3.33 Å) and 1 Mo at 3.33 Å"}, "lowest_mixture_of_other_formulas": [{"formula": "ZrRh", "space_group": "Pnma", "share_of_atoms": 0.725, "formation_energy_eV_per_atom": -0.871, "structure_is_from": "the Materials Project"}, {"formula": "ZrMo2", "space_group": "Fd-3m", "share_of_atoms": 0.15, "formation_energy_eV_per_atom": -0.13, "structure_is_from": "the Materials Project"}, {"formula": "Zr7Rh3", "space_group": "P6_3mc", "share_of_atoms": 0.125, "formation_energy_eV_per_atom": -0.532, "structure_is_from": "Alexandria"}], "energy_above_that_mixture_meV_per_atom": 42}, "structure": {"cell": {"a": 3.331, "c": 16.068}, "sites": [["Zr", "1a", 0, 0, 0], ["Zr", "2g", 0, 0, 0.1986], ["Zr", "2g", 0, 0, 0.4001], ["Mo", "1d", 0.5, 0.5, 0.5], ["Rh", "2h", 0.5, 0.5, 0.0988], ["Rh", "2h", 0.5, 0.5, 0.2926]], "relaxed_in": "r²SCAN", "before_relaxation": {"source": "a calculated one from the Alexandria database", "space_group": "P4/mmm", "cell": {"a": 3.348, "c": 16.171}, "sites": [["Zr", "1a", 0, 0, 0], ["Zr", "2g", 0, 0, 0.1991], ["Zr", "2g", 0, 0, 0.4004], ["Mo", "1d", 0.5, 0.5, 0.5], ["Rh", "2h", 0.5, 0.5, 0.0993], ["Rh", "2h", 0.5, 0.5, 0.2934]]}}, "notes_on_the_results": {"notes": ["No lower state came from starting with parallel or opposed spins. The first, coarse run had moments, which died in the relaxation."]}, "run_times": {"relaxation_and_ground_state": ["The learned potential PET-MAD, first guess at the structure, which DFT may not use (10 atoms): 8 s on 4 vCPUs (AMD EPYC).", "r²SCAN single point, 6 runs (10 atoms): from 7 s (256 k-points, light settings) to 21 s (256 k-points, spin-polarised, light settings) on 4 vCPUs (AMD EPYC), summing to 84 s.", "r²SCAN single point, 4 runs (20 atoms, 128 k-points, spin-polarised, light settings): 16 to 19 s each on 16 vCPUs (AMD EPYC), summing to 70 s.", "r²SCAN relaxation, 2 runs (10 atoms, 256 k-points, spin-polarised, 5 steps): 17 to 18 s each on 16 vCPUs (AMD EPYC).", "r²SCAN single point with band energies (10 atoms, 288 k-points, bands at 141 k-points): 13 s on 16 vCPUs (AMD EPYC).", "Together these used 38 vCPU-minutes."]}}